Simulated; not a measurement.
{"formula": "La2InSi", "space_group": "Amm2", "property": "relaxed structure and formation energy", "method": {"name": "r²SCAN", "program": "dft", "known_error": "On alloys and other crystals with few anions or none in our tests, it missed measured formation enthalpies by 0.05 eV per atom and volumes by 1.5% on average. Its competing phases and elements may have used any of our builds. Put on one zero, their energies agreed within 0.13 meV per atom in nine of ten, but about one magnetic run in fifty ended in another state."}, "notes": ["A learned potential took the relaxation's first steps, and DFT finished it. No distortion of lower symmetry was looked for, except any that an order of spins or orbitals brings, so the crystal may be unstable against one.", "The states at the Fermi level are averaged over about 0.1 eV.", "A label such as La1 counts that element's sites, in the structure's order.", "The formation energy is relative to double hcp La, tetragonal In and diamond Si."], "values": {"formation_energy_eV_per_atom": -0.708, "cohesive_energy_eV_per_atom": 4.44, "band_gap_eV": 0.0, "states_at_fermi_level_per_eV_per_atom": 0.47, "unenhanced_sommerfeld_coefficient_mJ_per_K2_per_mol_of_atoms": 1.1, "density_g_per_cm3": 5.96, "volume_Å3_per_atom": 29.31, "magnetic_order": "ferrimagnetic", "kind_of_order_is_decided_in_this_method": false, "net_moment_μB_per_formula_unit": 0.03, "dimensions_of_bonding": 3, "is_polar": true, "nearest_neighbours_Å": {"Si–Si": 2.52, "In–In": 2.84, "La–Si": 3.17, "La–In": 3.25}, "neighbours": {"La1": "4 In at 3.25 Å, 4 Si at 3.30 Å and 5 La (1 at 3.67, 2 at 3.80 and 2 at 4.13 Å)", "La2": "4 Si at 3.17 Å, 2 In at 3.37 Å and 9 La (1 at 3.67 and 8 at 4.13 to 4.30 Å)", "La3": "4 Si at 3.31 Å, 4 In at 3.50 Å and 4 La (2 at 3.78 and 2 at 3.80 Å)", "La4": "2 Si at 3.32 Å, 4 In at 3.36 Å and 2 La at 3.78 Å", "In": "1 In at 2.84 Å, 1 Si at 2.84 Å (In–In–Si 108°) and 7 La at 3.25 to 3.50 Å", "Si": "1 Si at 2.52 Å, 1 In at 2.84 Å and 7 La at 3.17 to 3.32 Å"}, "energy_above_hull_meV_per_atom": null}, "structure": {"cell": {"a": 7.064, "b": 4.697, "c": 14.136}, "sites": [["La", "2a", 0, 0, 0], ["La", "2a", 0, 0, 0.2598], ["La", "2b", 0.5, 0, 0.0995], ["La", "2b", 0.5, 0, 0.8087], ["In", "4c", 0.2992, 0, 0.4458], ["Si", "4c", 0.1781, 0, 0.6377]], "relaxed_in": "r²SCAN", "before_relaxation": {"source": "a calculated one from the Alexandria database", "space_group": "Amm2", "cell": {"a": 7.074, "b": 4.664, "c": 14.083}, "sites": [["La", "2a", 0, 0, 0], ["La", "2a", 0, 0, 0.2583], ["La", "2b", 0.5, 0, 0.0999], ["La", "2b", 0.5, 0, 0.8048], ["In", "4c", 0.2981, 0, 0.4432], ["Si", "4c", 0.1791, 0, 0.6372]]}}, "notes_on_the_results": {"notes": ["The energy above the hull has no value, since the competing phases weren't searched for spins that no one atom holds, which could lower them too. Nor were the elements, so the formation energy may be too low. The crystal's state without spin lies at least 29 meV per atom above the hull, by our list of measured and predicted phases in the same method, and perhaps much more.", "The magnetic order is undecided, since the lowest states are too close to rank with confidence. The spin density's absolute value adds up to 0.51 μB per formula unit, and the moments within atomic spheres, without their signs, to 0.03. Before it's relaxed, this state lies 2.3 meV per atom below the one without spin, and 2.4 on a finer k-mesh. DFT often gives a metal weak moments that the real one lacks, so this one's may not be real.", "The lowest antiferromagnetic state lies 0.3 meV per atom above this one, with the full k-points and before either is relaxed."]}, "run_times": {"relaxation_and_ground_state": ["The learned potential PET-MAD, first guess at the structure, which DFT may not use (8 atoms): 10 s on 4 vCPUs (Intel Xeon).", "r²SCAN single point, 8 runs (8 atoms): from 13 s (144 k-points, light settings) to 58 s (144 k-points, spin-polarised, light settings) on 4 vCPUs (AMD EPYC), summing to 4.4 min.", "r²SCAN single point, 4 runs (16 atoms, spin-polarised, light settings): from 26 s (72 k-points) to 68 s (96 k-points) on 16 vCPUs, summing to 2.7 min.", "r²SCAN relaxation (8 atoms, 160 k-points, 6 steps): 16 s on 16 vCPUs (AMD EPYC).", "r²SCAN single point, 20 runs: from 34 s (8 atoms, 80 k-points, light settings) to 6.5 min (16 atoms, 40 k-points, spin-polarised, light settings) on 4 vCPUs (Intel Xeon), summing to 53 min.", "r²SCAN single point (8 atoms, 900 k-points, spin-polarised): 18 min on 4 vCPUs (Intel Xeon).", "r²SCAN relaxation (8 atoms, 384 k-points, spin-polarised, 5 steps): 3.5 min on 4 vCPUs (Intel Xeon).", "r²SCAN single point with band energies (8 atoms, 384 k-points, bands at 190 k-points, spin-polarised): 8.0 min on 4 vCPUs (Intel Xeon).", "Together these used 6.6 vCPU-hours."]}}